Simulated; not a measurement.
{"formula": "La2Ti3O9", "space_group": "P2_1", "property": "refractive index and optical absorption", "method": {"name": "r²SCAN by independent particles, moved to HSE06's gap, without excitons, local fields, phonons or spin–orbit coupling", "program": "dft", "known_error": "In our tests on 54 crystals with direct gaps over 1.2 eV, it missed the refractive index measured below the gap by 3% on average, while Abbe numbers were about a quarter too high, and absorption near the edge was often only half the measured."}, "notes": ["r²SCAN misplaces the f levels of La, so the transitions from or to them are unreliable.", "The onsets share the error of HSE06's gap. In our tests on 35 oxides of early transition metals to which it gave over 4 eV, HSE06's gap was always wider than the measured one, mostly an edge of absorption, by 1.0 eV on average.", "The remaining notes are on the crystal's structure and ground state.", "In a wide-gap oxide of Ti, V, Nb, Ta, Mo or W, the gap in r²SCAN is typically 0 to 15% below the measured edge of absorption, by our tests."], "caution": "The crystal's structure or ground state is in some doubt; see the notes after the results.", "structure": {"cell": {"a": 8.483, "b": 5.816, "c": 8.754, "beta": 113.82}, "sites": [["La", "2a", 0.2023, 0, 0.0853], ["La", "2a", 0.1789, 0.5117, 0.7419], ["Ti", "2a", 0.0987, 0.4644, 0.3054], ["Ti", "2a", 0.4956, 0.7333, 0.4771], ["Ti", "2a", 0.5263, 0.4358, 0.1853], ["O", "2a", 0.0264, 0.3774, 0.458], ["O", "2a", -0.0048, 0.7453, 0.8542], ["O", "2a", -0.0085, 0.2241, 0.8067], ["O", "2a", 0.3126, 0.3708, 0.031], ["O", "2a", 0.3422, 0.4634, 0.3786], ["O", "2a", 0.3467, 0.9757, 0.3924], ["O", "2a", 0.3276, 0.8672, 0.9081], ["O", "2a", 0.4347, 0.2207, 0.7036], ["O", "2a", 0.4074, 0.704, 0.6656]], "relaxed_in": "r²SCAN", "starting_structure": "a calculated one from the Materials Project"}, "values": {"refractive_index_at_long_wavelengths": 2.03, "electronic_permittivity": 4.13, "refractive_index_at_589_nm": 2.08, "refractive_index_at_589_nm_by_polarisation": {"perpendicular to the bc plane": 2.02, "along b": 2.09, "along c": 2.12}, "birefringence_at_long_wavelengths": 0.089, "birefringence_at_589_nm": 0.097, "abbe_number": 31, "onset_of_direct_absorption_at_1_per_μm_eV": 4.62, "onset_above_band_gap_eV": 0.22, "onset_of_direct_absorption_at_10_per_μm_eV": 5.22, "direct_absorption_at_589_nm_per_μm": 0, "efficiency_of_an_ideal_solar_cell_0.5_μm_thick_by_direct_absorption_percent": 0.0}, "ground_state": {"method": "r²SCAN", "program": "dft", "energy_above_hull_meV_per_atom": 90, "magnetic_order": "none"}, "notes_on_the_results": {"notes": ["Every transition is moved up by 1.18 eV, which makes the least direct gap 4.40 eV, as in HSE06. That is also its band gap.", "The transition across r²SCAN's least direct gap, at Γ, is weak: its Kane energy 2|p|²/m is 0.02 eV, as a mean over polarisations. The first transition at that point whose mean Kane energy is 1 eV or more lies 2.39 eV higher.", "Some polarisation reaches 1 per μm at 4.44 eV, and at 4.84 eV all of them do, a spread of 0.40 eV. The first polarisation lies along b and the last at 5° from c, 90° apart. In between, the strongest absorption falls back to 1.2 per μm, at 4.58 eV.", "Up to 11 eV, the mean ε₂, smoothed by 0.1 eV, has peaks of 5.5 at 7.1 eV and 6.5 at 8.7 eV.", "The remaining notes are on the crystal's structure and ground state.", "The crystal's relaxation moved far from the starting structure.", "Another structure of this formula, one from the Materials Project in space group C2, lies 60 meV per atom below the crystal."]}, "run_times": {"this_property": ["HSE06 single point with band energies (28 atoms, 18 k-points, bands at 8 k-points): 36 s on 16 vCPUs (AMD EPYC).", "r²SCAN single point with independent-particle optics (28 atoms, 48 k-points, 275 bands, k·p interpolation between the k-points): 67 s on 16 vCPUs (AMD EPYC).", "r²SCAN single point with independent-particle optics (28 atoms, 48 k-points, 1 k-point for the optics, 123 empty bands): 30 s on 16 vCPUs (AMD EPYC).", "Together these used 35 vCPU-minutes."]}}